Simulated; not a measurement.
{"formula": "Ag2GeSe2S", "space_group": "Cmc2_1", "property": "vacancy", "of": {"defect": "Ge vacancy", "charge": 0}, "method": {"name": "r²SCAN+rVV10 supercell, relaxed in a fixed cell", "program": "dft", "known_error": "In 25 pure metals the vacancy's energy was 0.3 eV from the measured one on average and up to 1.1 eV off, and five vacancies other than O's in compounds with a gap were 0.2 to 1.1 eV too low; no alloy or metallic compound was checked, and of magnetic compounds only two oxides, whose O vacancies were 0.3 and 0.9 eV too high."}, "notes": ["Only the neutral defect was calculated, though in a crystal with a gap a charged one may cost less.", "The remaining notes are on the crystal's structure and ground state.", "r²SCAN+rVV10 puts Cu's and Ag's filled d levels too high, so such a compound's gap is typically 0.6 to 1.1 eV too narrow, and can close."], "structure": {"cell": {"a": 12.096, "b": 7.22, "c": 6.564}, "sites": [["Ag", "8b", 0.1376, 0.1498, 0], ["Ge", "4a", 0, 0.3439, 0.475], ["Se", "8b", 0.1633, 0.1955, 0.3924], ["S", "4a", 0, 0.3657, 0.8344]], "relaxed_in": "r²SCAN+rVV10", "starting_structure": "a calculated one from the Alexandria database"}, "values": {"formation_energy_with_its_atom_put_in_its_element_eV": null, "element_as": null, "change_of_net_moment_muB": null}, "ground_state": {"method": "r²SCAN+rVV10", "program": "dft", "energy_above_hull_meV_per_atom": 31, "magnetic_order": "none"}, "notes_on_the_results": {"notes": ["Its energy isn't settled. Of the 48 atoms over 5.2 Å away, it moves 6 by more than the 0.5 Å that is allowed. The largest such move is Ag's 0.91 Å, so the supercell may be too small for it, or the crystal unstable. In a supercell of 72 atoms that repeats every 12.1 Å, the calculation gave 1.97 eV for the vacancy, against Ge (space group Fd-3m). A lone vacancy's energy in this crystal may be very different, so nothing here counts as a value. A learned potential (PET-OMat) gave DFT its first guess. Nine further starting structures for DFT had a new bond or two between the vacancy's anions, or one anion moved into the empty site. Those gave no clearly lower form."]}, "run_times": {"this_property": ["The learned potential PET-OMat, relaxations of a supercell with a vacancy (71 atoms, 1 defect position): 99 s on 16 vCPUs (AMD EPYC).", "r²SCAN+rVV10 relaxation in a fixed cell, 19 runs (8 k-points): from 96 s (71 atoms, 8 steps) to 5.8 min (71 atoms, 25 steps) on 16 vCPUs (AMD EPYC), summing to 53 min.", "r²SCAN+rVV10 single point, 28 runs: from 37 s (71 atoms, 8 k-points) to 2.0 min (72 atoms, 3×3×3 k-mesh) on 16 vCPUs (AMD EPYC), summing to 41 min.", "r²SCAN+rVV10 single point, 2 runs (12 atoms): 14 s (48 k-points) and 31 s (162 k-points) on 4 vCPUs (AMD EPYC).", "Together these used 26 vCPU-hours.", "Its runs, timed or not, include those on the perfect crystal, but not any shared ones behind its element's energy."]}}